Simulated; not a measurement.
{"formula": "YGaPo2", "space_group": "R-3m", "property": "refractive index and optical absorption", "method": {"name": "r²SCAN+rVV10 by independent particles, moved to HSE06's gap, without excitons, local fields, phonons or spin–orbit coupling", "program": "dft", "known_error": "In our test on PbTe, whose gap spin–orbit coupling nearly closes, this method falsely made it a solar cell of 28% efficiency."}, "notes": ["If p, d or f levels of Po form a band edge, spin–orbit coupling mixes them, which can brighten a weak or forbidden transition, though not one that parity forbids, and can shrink the spread between polarisations.", "Coordinates of k are in the reciprocal axes of the conventional cell.", "The remaining notes are on the crystal's structure and ground state.", "Nearly all the compounds of Po from which the hull is built are copies of like elements' compounds, so a missing competing phase is likelier than usual.", "Without spin–orbit coupling, the gap in r²SCAN+rVV10 of a compound of Pb, Bi or Po can be far wider than the real one, as it is in PbTe and Bi₂Te₃.", "With spin–orbit coupling a gap in r²SCAN+rVV10 is usually too narrow, so it needn't be nearer the real one than the gap without."], "caution": "Some of these results are doubtful; see the notes after them.", "values": {"refractive_index_at_long_wavelengths": 3.59, "electronic_permittivity": 12.9, "refractive_index_at_589_nm": 4.84, "refractive_index_at_589_nm_by_polarisation": {"across c": 4.84, "along c": 4.82}, "birefringence_at_long_wavelengths": 0.015, "birefringence_at_589_nm": 0.022, "abbe_number": null, "onset_of_direct_absorption_at_1_per_μm_eV": 1.67, "onset_above_band_gap_eV": 1.33, "onset_of_direct_absorption_at_10_per_μm_eV": 2.14, "direct_absorption_at_589_nm_per_μm": 8.8, "efficiency_of_an_ideal_solar_cell_0.5_μm_thick_by_direct_absorption_percent": 2.3}, "structure": {"cell": {"a": 4.439, "c": 23.029}, "sites": [["Ga", "3a", 0, 0, 0], ["Y", "3b", 0, 0, 0.5], ["Po", "6c", 0, 0, 0.2478]], "relaxed_in": "r²SCAN+rVV10", "starting_structure": "a guess, made by putting other elements into a known structure and scaling its cell"}, "ground_state": {"method": "r²SCAN+rVV10", "program": "dft", "energy_above_hull_meV_per_atom": 94, "magnetic_order": "none"}, "notes_on_the_results": {"notes": ["Spin–orbit coupling takes much of HSE06's gap, so this spectrum, which lacks it, may be far from the real one.", "Every transition is moved up by 0.13 eV, which makes the least direct gap 1.02 eV, as in HSE06. The band gap in HSE06 is 0.34 eV, and without phonons nothing is absorbed between the two.", "The transition across r²SCAN+rVV10's least direct gap, at the zone-boundary point k = (0, 0, 1.5), is weak: its Kane energy 2|p|²/m is 0.33 eV, as a mean over polarisations (0.00 across c and 1.0 along c). The first transition at that point whose mean Kane energy is 1 eV or more lies 0.86 eV higher.", "Direct absorption that is under 1 per μm, but can still matter in a thick piece, begins at the least direct gap of 1.02 eV.", "Some polarisation reaches 1 per μm at 1.60 eV, and at 1.87 eV all of them do, a spread of 0.27 eV. By axis, it is first reached at 1.60 eV across c and 1.87 eV along c.", "Up to 8 eV, the mean ε₂, smoothed by 0.1 eV, has peaks of 25 at 2.8 eV and 25 at 3.3 eV.", "Light of 589 nm lies above the direct gap, so the index there is the real part of a complex one, which we haven't tested and which can change fast with the wavelength. The mean index rises by 0.9929 from 656 to 486 nm, for an Abbe number of 3.9, which doesn't count, since the crystal absorbs at or near those wavelengths.", "Sunlight (AM1.5G) offers 68.1 mA/cm² above the band gap of 0.34 eV, of which a film 500 nm thick on a mirror, with no reflection at its front, absorbs 28.4 by direct transitions. With only the radiative loss of a perfect absorber with that gap, a film's efficiency would be 2.3%. With so indirect a gap a real film also absorbs with a phonon's help, as silicon does, and could be far more efficient.", "Spin–orbit coupling, which is left out, leaves little or no band gap, and may move the onsets too. The absorption at 589 nm could then be much stronger. A solar cell's efficiency could be far from this one.", "The onsets share the error of HSE06's gap. In our tests on 27 semiconductors to which it gave under 1 eV, HSE06 missed the measured gap by 0.2 eV on average.", "The remaining notes are on the crystal's structure and ground state.", "The crystal's strongest bonds, judged by their lengths, formed layers before its relaxation, and now form a three-dimensional network.", "Spin–orbit coupling takes the ground state's density of states at the Fermi level from 0.00 to 0.02 per eV per atom."]}, "run_times": {"this_property": ["HSE06 single point with band energies (4 atoms, 108 k-points, bands at 2 k-points): 36 s on 16 vCPUs (Intel Xeon).", "r²SCAN+rVV10 single point with independent-particle optics, 2 runs (4 atoms, 256 k-points): 23 s (1 k-point for the optics, 13 empty bands) and 9.5 min (29 empty bands, k·p interpolation between the k-points) on 4 vCPUs (Intel Xeon).", "Together these used 49 vCPU-minutes."]}}